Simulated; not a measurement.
{"material": "amorphous C₃₅H₃₄Si₃₁ at 2.326 g/cm³", "nominal_atomic_percent": {"C": 35.0, "H": 34.0, "Si": 31.0}, "how_its_cells_were_made": "Learned potentials (NEPs) cooled 6 melts of about 129 atoms (starting temperature 3500 to 4000 K) at 8.5 to 33 K/ps, at the stated density. Of several coolings of each, the amorphous one of lowest energy was annealed by the learned potential PET-MAD. The amorphous ones were 5 from the NEP fitted to PBEsol. VASP, in r²SCAN+rVV10 without spin, then relaxed each glass's atoms at 0 K. Springs hindered gas molecules from forming while it was hot. The density is an input. So fast a quench leaves far more dangling bonds than a real film has, and the composition may really crystallise or unmix.", "remarks": ["Some of these results are doubtful; see the notes after them."], "cell": "Number 2 of 5. One cell's values scatter about the glass's.", "atoms_in_the_cell": {"C": 45, "H": 44, "Si": 40}, "structure": {"method": "A learned potential's quench, last relaxed in r²SCAN+rVV10 by our DFT code.", "cubic_cell_side_angstrom": 10.684, "positions_angstrom": {"C": [[2.17, 6.18, 10.14], [5.04, 9.44, 7.24], [6.68, 9.4, 2.2], [4.17, 6.87, 5.72], [3.73, 1.22, 8.43], [1.65, 6.83, 7.36], [10.52, 8.39, 9.41], [3.92, 4.44, 7.94], [8.43, 2.8, 6.68], [9.23, 7.03, 3.4], [1.45, 7.82, 1.47], [2.19, 2.34, 2.47], [7.55, 7.9, 8.57], [0.4, 0.52, 0.75], [4.71, 7.05, 9.07], [8.64, 9.55, 0.22], [1.96, 3.17, 10.08], [9.49, 5.78, 6.33], [6.37, 2.27, 8.91], [1.5, 3.1, 3.61], [5.99, 6.48, 3.3], [7.97, 0.01, 4.53], [1.37, 6.26, 4.45], [4.14, 4.22, 4.58], [2.8, 10.43, 2.56], [7.35, 1.39, 0.96], [4.18, 7.94, 1.27], [8.05, 4.38, 4.19], [6.41, 5.09, 6.95], [3.59, 0.99, 5.38], [4.37, 1.96, 0.67], [10.49, 4.79, 8.84], [2.73, 9.28, 10.08], [6.05, 4.08, 1.83], [5.73, 10.07, 9.98], [10.65, 4.7, 1.13], [7.89, 10.51, 7.53], [4.97, 9.26, 4.2], [3.2, 4.98, 2.09], [6.82, 5.09, 9.59], [2.05, 8.98, 4.9], [1.28, 10.04, 7.53], [7.17, 8.09, 5.61], [10.11, 8.61, 6.04], [5.38, 1.46, 3.24]], "H": [[10.07, 3.78, 8.76], [9.1, 4.05, 4.02], [5.99, 6.53, 4.38], [7.64, 8.97, 2.46], [9.13, 2.88, 7.53], [0.29, 0.55, 5.3], [8.22, 1.43, 1.63], [4.22, 8.97, 7.79], [4.73, 6.35, 9.93], [9.1, 9.38, 1.2], [7.8, 4.74, 9.28], [6.17, 6.66, 0.85], [1.49, 2.54, 4.55], [8.56, 3.47, 10.46], [1.09, 4.27, 6.43], [5.82, 2.66, 5.63], [0.44, 3.27, 3.37], [8.78, 10.52, 8.19], [7.34, 8.0, 4.54], [9.91, 6.69, 2.62], [7.51, 7.16, 6.04], [9.02, 8.08, 3.17], [1.59, 8.7, 3.95], [9.81, 5.37, 0.98], [1.46, 6.83, 3.51], [8.12, 1.04, 4.85], [9.04, 2.31, 5.91], [9.66, 5.47, 9.09], [0.54, 7.86, 2.06], [0.49, 5.01, 2.03], [8.71, 6.77, 0.13], [8.22, 7.92, 7.71], [10.26, 3.69, 1.29], [1.76, 2.67, 7.43], [8.9, 1.46, 9.36], [0.3, 0.6, 3.45], [0.37, 10.58, 7.88], [2.63, 1.38, 5.75], [7.41, 3.55, 3.87], [5.94, 1.08, 6.59], [4.22, 6.73, 4.64], [8.68, 10.56, 3.7], [8.05, 5.69, 1.61], [9.1, 6.49, 7.07]], "Si": [[4.69, 2.4, 4.68], [10.17, 10.32, 10.15], [0.98, 4.74, 10.24], [6.56, 9.5, 8.38], [3.1, 6.16, 8.55], [6.27, 10.52, 3.64], [10.19, 6.92, 5.01], [4.46, 8.6, 10.2], [1.03, 1.47, 10.06], [7.76, 5.89, 3.15], [2.84, 6.53, 1.19], [0.42, 5.35, 7.19], [1.36, 7.89, 10.29], [7.24, 1.55, 7.42], [7.03, 10.25, 0.64], [4.65, 5.09, 6.21], [5.94, 2.33, 1.68], [2.95, 3.25, 1.02], [2.34, 10.68, 8.9], [0.77, 9.92, 5.79], [2.39, 4.71, 3.83], [3.36, 10.09, 4.29], [4.91, 4.94, 2.92], [6.4, 6.47, 8.44], [4.42, 0.47, 6.94], [0.5, 8.34, 7.7], [8.81, 7.98, 9.96], [8.37, 9.49, 5.96], [2.36, 7.26, 5.67], [7.85, 2.23, 10.1], [5.32, 8.38, 5.75], [5.38, 8.16, 2.65], [5.79, 4.02, 8.44], [1.22, 0.74, 2.3], [3.76, 1.25, 2.28], [2.73, 9.14, 1.33], [8.04, 4.56, 6.08], [4.99, 1.17, 9.76], [2.85, 2.93, 8.41], [6.62, 5.26, 0.7]]}}, "density": {"method": "It's an input.", "g_per_cm3": 2.33}, "pressure": {"method": "The static pressure at that density, in r²SCAN+rVV10 by our DFT code.", "known_error": "It was within 1.5 GPa of VASP's in 19 films. It depends on the quench, and isn't a prediction of a deposited film's stress.", "gpa": 2.3}, "thermal_conductivity": {"method": "Calculated by the harmonic theory of Allen and Feldman, in r²SCAN+rVV10 without spin, by our plane-wave PAW DFT code. That relaxed the cell's atoms again at its volume, to 0.003 eV/Å, and found its force constants by perturbation theory, at 500 eV and the k-point (¼, ¼, ¼). They were interpolated to 4×4×4 wavevectors, with the long-ranged forces of the Born charges. A mode's diffusivity sums its couplings to the others by the heat flux, and we gave that sum's delta function a Gaussian's standard deviation of 1.8 meV, which is four spacings of the lower half of the modes. The modes have Bose–Einstein statistics, and the structure is frozen at every temperature. Anharmonicity, the long free paths of sound waves, any electrons' heat and a film's interfaces are left out.", "known_error": "It failed its check, and can read far too low. For 17 films of silicon nitride, silicon and carbon at room temperature, it gave a median 0.7 of the measured value, and 0.4 to 1.0 for eight in ten. It told them apart no better than one constant does. Hydrogenated silicon came out at a third of the measured value, and a bulk diamond-like carbon at under a tenth. Three carbon films read 0.8 to 1.5 at room temperature, and 0.4 to 0.9 at 100 K.", "cautions": ["Some of these results are doubtful; see the notes after them."], "at_300_k_w_per_m_k": 0.972, "along_x_y_and_z_at_300_k_w_per_m_k": [0.801, 1.12, 0.991], "by_temperature_w_per_m_k": {"100 K": 0.407, "150 K": 0.622, "200 K": 0.776, "250 K": 0.889, "300 K": 0.972, "400 K": 1.08, "500 K": 1.15, "600 K": 1.19}, "notes_on_the_results": {"cautions": ["In this cell, halving or doubling the Gaussian changes the value at 100 K by 19%."]}}, "dielectric_response": {"method": "Perturbation theory in r²SCAN+rVV10 by our DFT code, on a shifted 2×2×2 mesh, with the ions' part from the harmonic modes at Γ. One soft mode can dominate that part in a cell.", "known_error": "These weren't checked against measurements, and defect levels in a quenched cell's gap can inflate them. In 16 cells the electronic constant was a median 7% above that of a method in VASP, and the static one 11%.", "electronic_dielectric_constant": 5.63, "static_dielectric_constant": 8.24, "mean_born_charges_e": {"C": -2.08, "H": -0.11, "Si": 2.46}}, "notes_on_the_results": {"remarks": ["1 of the 6 melts ended with crystallites or stacked layers, and is left out."]}, "run_times": ["r²SCAN+rVV10 relaxation, perturbation theory with a field and Allen–Feldman sums in our DFT code (129 atoms): 776 s on 16 vCPUs (AMD EPYC)."]}